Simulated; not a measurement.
{"material": "amorphous SiO₂/largely crystalline HfO₂ with an oxide layer of 50% Rb and 50% Zr", "family": "dipole layers between amorphous silica and largely crystalline hafnia", "design": {"dopant": "Rb", "codopant": "Zr", "share": 50}, "added_cations_1e14_per_cm2": {"Rb": 3.63, "Zr": 3.63}, "method": "Learned potentials made this structure. NEP89 quenched the two films, and PET-MAD relaxed them, and then, with every mass set to 25 u, melted the middle of the stack at 5000 K, held it at 3200 K for 4.5 ps, cooled it to 1400 K in 9 ps and then to 100 K, and relaxed it. r²SCAN at 500 eV (PAW, Γ point, dipole correction) then relaxed it for up to 12 steps, towards 0.12 eV/Å. Atoms tagged 0 stayed where the potentials put them, and those tagged 2 moved as one body. The undoped stacks' and crystalline oxides' values were calculated beforehand in the DFT code, with the same PAW files. A threshold shift is the vacuum step of a blank, which is the same stack with a layer of HfO₂, less this stack's.", "check_against_measurements": "This method missed its check: for six elements, differences between mean shifts were 0.32 V off, where 0.25 was allowed and predicting no change gives 0.44. That supports a large change's direction, and not its size. The other quantities are unchecked. No measured shift was compared for Rb. No measured shift was compared for Zr.", "limits": "There is no silicon channel, gate metal or fixed charge, and the layer was put at the interface by hand. The potentials have no explicit long-range electrostatics. PET-MAD's energies favour large dipoles more than r²SCAN's do, so it probably exaggerates differences between layers. The slab's free faces can set its gap. The melt's height is fixed by an assumed volume for each oxide, which the added thickness mostly repeats.", "note": "This is one small glass. Its step scatters from glass to glass by 0.6 to 1.2 V, depending on the layer, so only the mean of many is a prediction. A state's shares are as the DFT code divides it among the atoms, and another division would give other shares.", "zero_of_the_shifts": "The blank only adds HfO₂ to HfO₂, which should shift nothing, yet its vacuum step lies 0.26 ± 0.05 V from that of the stack with no layer, for an unknown cause. So the zero of these shifts is unsure by about that much, and those from the blank were mostly more negative than the measured ones.", "threshold_shift_of_all_cells_V": {"mean": -1.13, "standard_error": 0.084, "cells": 127, "mean_from_the_stack_with_no_layer": -0.869}, "r2SCAN": {"vacuum_step_hafnia_less_silica_eV": 0.31, "slab_gap_eV": 3.063, "highest_filled_state_shares": {"O": 0.94, "Si": 0.0, "Hf": 0.05, "Rb": 0.0, "Zr": 0.0}, "lowest_empty_state_shares": {"O": 0.68, "Si": 0.2, "Hf": 0.0, "Rb": 0.08, "Zr": 0.04}, "threshold_shift_V": -1.804, "largest_force_left_eV_per_angstrom": 1.246, "dopants": {"Rb": {"effective_coordination_number": 6.13, "oxygen_bond_angstrom": 3.044, "share_of_its_oxygens_on_Si": 0.72, "share_of_its_oxygens_on_Hf": 0.36}, "Zr": {"effective_coordination_number": 4.64, "oxygen_bond_angstrom": 2.043, "share_of_its_oxygens_on_Si": 0.67, "share_of_its_oxygens_on_Hf": 0.28}}, "Si_O_Si_bridges": 39, "oxygens_on_one_Si": 18, "O_O_bonds": 0}, "HSE06_on_that_structure": {"vacuum_step_hafnia_less_silica_eV": 0.27, "slab_gap_eV": 3.998}, "structure_from_the_learned_potentials": {"cell_angstrom": [10.5, 10.5, 29.0], "elements": "O Si Si O O Si Si O O Si O O Si O O O O O Si O O O O O O O O O Si O O Si O O O Si Si O O O Si O O O Si O O Si O O Si Si Si O Si O O O O Si O O Si Si Si O Si Si O O O O Hf Hf O Hf Hf O O O Hf Hf O O O O O O O O O O Hf O O O Hf Hf Hf O O O O O O Hf O Hf O O O O O O O O O Hf Hf Hf O O O Hf O O O Hf O O Hf Hf Hf O O Hf O O Hf O O Hf O Hf O O Rb O Zr O Rb Rb Zr O O O Zr O Rb Zr O O", "tags": "100010111110100100110000101010101110111100001000010111000110101000100110121112112212122212122221121221112221121211222221211111121211212222111122111111111111111111", "positions_angstrom": [[10.299, 0.028, 9.884], [2.773, 7.508, 5.958], [5.548, 6.995, 6.763], [3.584, 1.217, 7.704], [2.736, 1.55, 10.354], [3.217, 6.475, 8.469], [0.103, 4.984, 10.414], [3.04, 5.274, 12.55], [6.284, 0.079, 12.308], [7.852, 5.04, 16.744], [8.354, 2.514, 9.057], [2.497, 7.604, 7.558], [1.342, 3.03, 16.623], [8.548, 8.969, 5.801], [0.393, 4.509, 6.537], [10.064, 8.716, 11.785], [6.854, 7.806, 7.275], [10.115, 5.268, 8.9], [3.899, 1.115, 9.32], [4.158, 10.118, 9.921], [9.142, 8.653, 8.371], [6.147, 5.694, 6.001], [2.276, 0.732, 5.571], [8.913, 0.657, 7.338], [1.55, 4.29, 10.532], [10.33, 0.14, 5.193], [0.943, 0.499, 12.227], [8.212, 4.478, 7.244], [10.193, 10.324, 11.521], [4.796, 1.503, 5.421], [7.41, 2.395, 11.537], [2.027, 4.667, 6.491], [3.003, 6.495, 10.073], [8.82, 0.434, 12.076], [5.217, 2.101, 9.618], [0.05, 9.358, 8.791], [5.41, 3.693, 9.443], [6.884, 0.337, 15.809], [4.635, 4.563, 18.105], [2.141, 8.497, 11.639], [6.69, 4.342, 6.702], [7.545, 0.778, 5.077], [4.416, 7.71, 5.806], [2.776, 3.269, 6.081], [7.389, 0.761, 11.385], [5.593, 3.934, 7.844], [2.401, 5.958, 5.523], [9.656, 5.201, 7.353], [9.346, 6.672, 6.742], [6.492, 7.387, 20.254], [8.824, 0.057, 5.806], [2.927, 5.078, 10.98], [0.78, 7.845, 11.107], [0.807, 8.139, 9.511], [1.202, 10.078, 5.898], [2.55, 5.073, 7.979], [4.798, 6.534, 8.123], [0.271, 6.319, 11.328], [4.255, 4.366, 10.331], [6.364, 1.635, 5.834], [6.792, 4.357, 10.096], [6.475, 1.238, 7.416], [8.05, 3.366, 10.398], [3.366, 1.736, 6.188], [7.773, 1.135, 8.4], [0.888, 9.844, 7.489], [3.331, 9.049, 14.715], [8.456, 7.984, 7.066], [6.737, 3.186, 5.589], [2.512, 9.869, 15.839], [7.398, 0.286, 9.784], [1.851, 8.677, 5.305], [4.833, 3.091, 19.76], [4.631, 2.255, 23.497], [4.272, 4.812, 15.226], [8.074, 3.13, 19.829], [0.972, 8.65, 19.724], [2.88, 1.107, 23.921], [9.89, 2.177, 19.975], [8.066, 1.796, 18.243], [2.877, 10.173, 22.394], [6.383, 10.171, 22.392], [0.097, 1.976, 16.697], [4.63, 3.508, 21.915], [5.029, 2.044, 14.642], [6.382, 8.798, 23.862], [9.88, 8.797, 23.873], [8.141, 8.76, 21.91], [2.804, 9.441, 20.08], [2.878, 6.359, 23.922], [6.424, 10.081, 20.293], [4.63, 0.784, 22.106], [9.878, 4.918, 22.398], [8.13, 6.036, 22.102], [6.381, 1.106, 23.92], [3.208, 2.068, 20.111], [7.967, 8.741, 19.696], [4.63, 7.506, 23.494], [2.87, 5.672, 18.39], [1.122, 8.76, 21.91], [8.132, 3.51, 21.913], [9.866, 9.87, 20.232], [6.282, 4.694, 20.218], [4.466, 10.279, 18.178], [1.129, 0.787, 22.105], [2.877, 4.919, 22.4], [4.629, 6.033, 22.107], [1.427, 2.948, 19.948], [1.284, 6.728, 19.136], [6.382, 3.548, 23.868], [2.794, 2.247, 16.779], [8.132, 0.787, 22.102], [0.906, 9.57, 17.971], [1.218, 4.036, 18.04], [1.129, 3.509, 21.918], [2.876, 8.799, 23.862], [6.38, 6.358, 23.921], [8.132, 2.254, 23.496], [6.38, 4.92, 22.397], [6.041, 6.144, 18.782], [4.631, 8.758, 21.91], [6.438, 2.146, 20.301], [4.212, 7.08, 18.89], [6.616, 0.31, 17.765], [2.691, 7.631, 14.326], [7.112, 3.905, 15.845], [9.909, 4.695, 20.242], [8.132, 7.506, 23.493], [3.574, 10.173, 13.424], [9.876, 3.546, 23.872], [9.894, 0.846, 18.405], [2.636, 0.296, 17.62], [1.127, 7.507, 23.495], [2.806, 4.619, 20.196], [9.877, 6.354, 23.922], [9.88, 10.168, 22.396], [9.88, 1.103, 23.923], [1.128, 6.034, 22.106], [4.842, 8.901, 19.698], [9.344, 7.378, 19.101], [9.384, 5.537, 16.509], [10.072, 5.65, 18.542], [2.88, 3.548, 23.873], [1.129, 2.253, 23.5], [6.822, 6.266, 16.942], [1.369, 3.943, 15.276], [6.001, 8.197, 10.241], [6.389, 8.722, 18.232], [2.794, 10.388, 11.591], [1.352, 1.274, 18.843], [9.945, 8.392, 15.927], [9.592, 2.552, 14.15], [5.127, 3.247, 16.227], [5.441, 2.133, 17.848], [8.517, 9.88, 18.022], [4.918, 9.003, 15.072], [2.595, 5.596, 14.747], [9.358, 4.09, 11.024], [5.865, 4.716, 13.066], [5.633, 0.205, 14.292], [8.078, 4.62, 18.358], [2.232, 6.171, 16.609]]}, "structure_after_r2SCAN": {"cell_angstrom": [10.5, 10.5, 29.0], "elements": "O Si Si O O Si Si O O Si O O Si O O O O O Si O O O O O O O O O Si O O Si O O O Si Si O O O Si O O O Si O O Si O O Si Si Si O Si O O O O Si O O Si Si Si O Si Si O O O O Hf Hf O Hf Hf O O O Hf Hf O O O O O O O O O O Hf O O O Hf Hf Hf O O O O O O Hf O Hf O O O O O O O O O Hf Hf Hf O O O Hf O O O Hf O O Hf Hf Hf O O Hf O O Hf O O Hf O Hf O O Rb O Zr O Rb Rb Zr O O O Zr O Rb Zr O O", "tags": "100010111110100100110000101010101110111100001000010111000110101000100110121112112212122212122221121221112221121211222221211111121211212222111122111111111111111111", "positions_angstrom": [[10.412, 0.044, 9.87], [2.773, 7.508, 5.958], [5.548, 6.995, 6.763], [3.584, 1.217, 7.704], [2.801, 1.492, 10.365], [3.217, 6.475, 8.469], [0.073, 4.969, 10.421], [3.164, 5.187, 12.46], [6.543, -0.148, 12.195], [8.608, 4.82, 16.029], [8.334, 2.528, 9.039], [2.497, 7.604, 7.558], [2.182, 2.538, 16.123], [8.548, 8.969, 5.801], [0.393, 4.509, 6.537], [10.06, 8.753, 11.749], [6.854, 7.806, 7.275], [10.115, 5.268, 8.9], [3.938, 1.075, 9.308], [4.208, 10.054, 9.834], [9.142, 8.653, 8.371], [6.147, 5.694, 6.001], [2.276, 0.732, 5.571], [8.913, 0.657, 7.338], [1.517, 4.275, 10.536], [10.33, 0.14, 5.193], [1.082, 0.415, 12.266], [8.212, 4.478, 7.244], [10.309, 10.359, 11.509], [4.796, 1.503, 5.421], [7.354, 2.364, 11.491], [2.027, 4.667, 6.491], [2.992, 6.467, 10.064], [8.996, 0.616, 12.0], [5.269, 2.047, 9.592], [0.05, 9.358, 8.791], [5.418, 3.642, 9.433], [7.43, 0.006, 15.521], [5.6, 4.349, 17.612], [2.132, 8.414, 11.629], [6.69, 4.342, 6.702], [7.545, 0.778, 5.077], [4.416, 7.71, 5.806], [2.776, 3.269, 6.081], [7.517, 0.749, 11.343], [5.593, 3.934, 7.844], [2.401, 5.958, 5.523], [9.656, 5.201, 7.353], [9.346, 6.672, 6.742], [7.374, 7.043, 19.802], [8.824, 0.057, 5.806], [2.938, 5.016, 10.906], [0.751, 7.829, 11.089], [0.783, 8.108, 9.49], [1.202, 10.078, 5.898], [2.55, 5.073, 7.979], [4.798, 6.534, 8.123], [0.218, 6.314, 11.324], [4.195, 4.295, 10.196], [6.364, 1.635, 5.834], [6.766, 4.354, 10.099], [6.475, 1.238, 7.416], [8.016, 3.353, 10.4], [3.366, 1.736, 6.188], [7.773, 1.135, 8.4], [0.888, 9.844, 7.489], [3.966, 8.658, 14.404], [8.456, 7.984, 7.066], [6.737, 3.186, 5.589], [3.878, 9.667, 15.702], [7.495, 0.25, 9.751], [1.851, 8.677, 5.305], [5.77, 2.903, 19.167], [5.576, 2.016, 22.864], [4.452, 4.79, 15.322], [9.026, 3.022, 19.158], [1.824, 8.295, 19.1], [3.825, 0.868, 23.288], [10.724, 1.92, 19.442], [9.056, 1.702, 17.52], [3.823, 9.934, 21.76], [7.328, 9.932, 21.759], [1.045, 1.394, 16.19], [5.576, 3.269, 21.282], [5.558, 1.846, 14.211], [7.328, 8.559, 23.229], [10.826, 8.558, 23.24], [9.087, 8.521, 21.277], [3.722, 9.182, 19.362], [3.824, 6.12, 23.289], [7.421, 9.769, 19.63], [5.576, 0.544, 21.473], [10.823, 4.678, 21.765], [9.075, 5.797, 21.469], [7.327, 0.867, 23.287], [4.148, 1.754, 19.225], [8.896, 8.333, 19.144], [5.575, 7.267, 22.861], [3.714, 5.354, 17.794], [2.068, 8.521, 21.277], [9.078, 3.271, 21.28], [10.753, 9.547, 19.644], [7.285, 4.452, 19.608], [5.567, 10.035, 17.818], [2.075, 0.548, 21.472], [3.822, 4.68, 21.767], [5.574, 5.794, 21.474], [2.255, 2.662, 19.352], [2.295, 6.388, 18.76], [7.327, 3.309, 23.235], [3.69, 1.945, 16.341], [9.078, 0.548, 21.468], [1.833, 9.266, 17.401], [2.052, 3.563, 17.486], [2.074, 3.27, 21.285], [3.821, 8.56, 23.228], [7.326, 6.119, 23.287], [9.078, 2.014, 22.862], [7.326, 4.681, 21.764], [6.98, 5.971, 18.087], [5.577, 8.519, 21.277], [7.412, 1.853, 19.495], [5.05, 6.794, 18.215], [7.504, 0.259, 17.565], [2.947, 7.419, 14.266], [7.712, 3.704, 15.238], [10.88, 4.451, 19.488], [9.077, 7.267, 22.86], [3.895, 9.877, 13.202], [10.821, 3.307, 23.238], [10.746, 0.523, 17.912], [3.641, 0.037, 17.532], [2.072, 7.268, 22.861], [3.773, 4.318, 19.541], [10.822, 6.115, 23.289], [10.826, 9.929, 21.762], [10.825, 0.864, 23.29], [2.073, 5.795, 21.473], [5.792, 8.502, 19.15], [10.41, 7.178, 18.332], [10.142, 5.167, 15.626], [11.09, 5.421, 17.685], [3.825, 3.309, 23.24], [2.075, 2.014, 22.867], [7.617, 6.079, 16.154], [2.001, 3.472, 14.818], [6.074, 8.196, 10.375], [7.314, 8.084, 17.73], [2.902, 10.278, 11.561], [2.13, 0.873, 18.534], [10.329, 8.206, 15.413], [9.908, 2.264, 14.165], [5.71, 3.037, 15.757], [6.278, 1.959, 17.243], [9.272, 9.654, 17.556], [5.564, 8.334, 14.229], [2.771, 5.341, 14.544], [9.321, 4.088, 11.015], [6.431, 5.473, 13.198], [6.041, -0.108, 14.208], [8.93, 4.542, 17.663], [2.156, 5.829, 16.436]]}, "run_times": ["melt and quench of 2 cells with the learned potential PET-MAD, 64 runs (162 atoms): 2,123 to 4,220 s each on 4 vCPUs (AMD EPYC, Intel Xeon).", "r²SCAN relaxation, 127 runs (162 atoms): 100 to 1,238 s each on 16 vCPUs (AMD EPYC, Intel Xeon).", "HSE06 single point, 4 runs (162 atoms): 411 to 592 s each on 16 vCPUs (AMD EPYC)."]}